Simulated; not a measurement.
{"formula": "NaMnCl3", "space_group": "R-3", "property": "magnetocrystalline anisotropy and orbital moments", "method": {"name": "r²SCAN with spin–orbit coupling, in the projected form, by second variation", "program": "dft", "known_error": "On insulators with first-row d³ or high-spin d⁵ ions in our tests, it missed the measured anisotropy by up to 0.35 meV per magnetic atom. On eight of those in the DFT code, second variation missed by up to 0.13 meV, which was half of that crystal's measured value, and gave the wrong sign for one with a tiny anisotropy. r²SCAN has no unique form for spins that can tilt. On 60 random magnets with small cells, in the DFT code but with older PAW data and coarser k-meshes, the spin–orbit part in its multicollinear form, which we trust less, differed from the projected form's by a median of 21%, and had the other sign for 6. In the projected form, second variation came within 10% of self-consistent runs for 56 of the 58 of those that had both."}, "notes": ["These values belong to the calculated collinear order, which may well not be the real one, and another order would have others.", "The anisotropy is for 0 K, and includes the dipolar energy. We haven't tested the orbital moments against measurements.", "The remaining notes are on the crystal's structure and ground state.", "In our tests on five chlorides and bromides, the gap in r²SCAN with a U was up to 1.5 eV too narrow.", "r²SCAN+U can choose the wrong magnetic order, or give one to a crystal that really has none."], "caution": "Some of these results are doubtful; see the notes after them.", "structure": {"cell": {"a": 6.601, "c": 18.607}, "sites": [["Na", "6c", 0, 0, 0.1471], ["Mn", "6c", 0, 0, 0.3405], ["Cl", "18f", 0.0111, 0.3707, 0.9222]], "relaxed_in": "r²SCAN+U (U = 1.7 eV on Mn)", "starting_structure": "a measured one from the Crystallography Open Database"}, "values": {"anisotropy_constant_MJ_per_m3": -0.14, "anisotropy_energy_meV_per_magnetic_atom": -0.1, "easy_plane_at_right_angles_to": "c", "direction_is_clear_of_the_known_error": false, "orbital_moments_μB": {"spins along c": {"Mn": 0.004}, "spins along a": {"Mn": 0.004}}}, "ground_state": {"method": "r²SCAN+U", "program": "dft", "energy_above_hull_meV_per_atom": 5, "magnetic_order": "antiferromagnetic", "kind_of_order_is_decided_in_this_method": false}, "notes_on_the_results": {"notes": ["In the calculated order, spins are parallel out to 3.82 Å, and opposed in all of the Mn–Mn pairs at 5.93 Å and in none at 6.60 Å. The real crystal's pattern can be another.", "Spin–orbit coupling is added to the collinear state by second variation. In r²SCAN the spin moments within atomic spheres are Mn ±4.47, Cl ±0.06 μB. This calculation leaves out the U, so its moments and gap differ from the ground state's. Without spin–orbit coupling, and on a rough k-mesh, the gap is about 3.6 eV.", "The spins come out lying in the plane at right angles to c. Along c they cost 0.103 meV per magnetic atom more, so K = −0.142 MJ/m³. In our tests on insulators semilocal functionals have missed by as much as this K, so which direction is easiest is in some doubt.", "In meV per magnetic atom, the energy along a less that along c is made of +0.009 from spin–orbit coupling in second variation and −0.112 from the dipolar fields between the atoms (without a sample's shape). Half the change in each element's spin–orbit energy is Na +0.000, Mn +0.006, Cl +0.003. That splits what two elements cause together equally between them, and would add up to the first part if second order were exact.", "Orbital moments are means over a site's atoms, projected on orthogonalised (Löwdin) atomic orbitals, in second variation, and positive where parallel to the atom's spin.", "The dipolar part is summed over the spin density of the run without spin–orbit coupling. It leaves out each atom's field on itself, taking an atom to be all the points that lie nearest to it. With touching spheres as the atoms, it would be −0.111 meV per magnetic atom, in place of −0.112.", "In its projected form, r²SCAN sees the spin density only along the direction that is being tested, so a tilt of the spins away from that direction has no exchange field.", "The finest k-mesh has 200 points, with a smearing of 0.05 eV. The directions are compared by their free energies at that smearing. The PAW data and the cutoff, of 528 eV, are the defaults of the DFT code.", "The remaining notes are on the crystal's structure and ground state.", "The magnetic order is undecided, since the lowest states are too close to rank with confidence."]}, "run_times": {"this_property": ["r²SCAN single point (20 atoms, 25 k-points, spin-polarised): 14 s on 4 vCPUs (Intel Xeon).", "NumPy and SciPy, dipolar sum over the spin density: 19 s on 4 vCPUs (Intel Xeon).", "r²SCAN single point with force-theorem magnetic anisotropy, continued from the converged state, 2 runs (20 atoms, 25 k-points, spin-polarised): 60 s and 2.7 min (200-point k-mesh for the non-self-consistent bands) on 4 vCPUs (Intel Xeon).", "Together these used 17 vCPU-minutes."]}}